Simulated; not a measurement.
{"formula": "BaAl2Si2O8", "space_group": "P2_1/c", "property": "Seebeck coefficient against doping and temperature", "of": {"carriers": "electrons"}, "method": {"name": "Boltzmann equation at a constant relaxation time, on HSE06's bands with spin–orbit coupling, as our own script fitted them to its levels and r²SCAN's", "program": "The DFT code and BoltzTraP2 26.3.1", "known_error": "In our only tests with gaps over 1 eV in r²SCAN, on three oxides and TiCoSb, whose gaps reach 2.2 eV, it fell short of all 14 measured coefficients, typically by a third. Our checks add no k-points between the lines that a note describes, so a value can occasionally be off by several times what they show, above all where many bands cross near an edge, as in a supercell."}, "notes": ["Each mass is that of one parabolic band with as many electrons and the same conductivity or Seebeck coefficient.", "The values without an axis are for grains of all orientations side by side. In so low a symmetry the axes are the conductivity's principal ones, which are found anew at each doping and temperature.", "While one sign of carrier conducts, the coefficient depends on how the relaxation time changes with energy, and not on its length. The second set of values has scattering in proportion to the density of states, which in doped crystals missed measurements by more, nearly always falling short, and sometimes had the wrong sign.", "The highest power factor is sought among the dopings of 10¹⁷ to 10²¹ per cm³ that give the coefficient the carriers' own sign, and leave the Fermi level within 0.5 eV of the gap.", "Doping only moves the Fermi level in the static crystal's bands, which is crude at 10²¹ per cm³. Phonon drag and polarons are left out, and whether the crystal can be so doped or so heated isn't calculated.", "The remaining notes are on the crystal's structure and ground state.", "The gap in r²SCAN is typically 20 to 30% too narrow, by our tests."], "values": {"net_doping_per_cm3": [1e+18, 1e+19, 1e+20, 1e+21], "seebeck_coefficient_microvolt_per_K": {"300 K": [-397, -206, -65, null], "600 K": [-486, -291, -118, null], "900 K": [-540, -343, -161, null]}, "seebeck_coefficient_with_scattering_by_density_of_states_microvolt_per_K": {"300 K": [-353, -167, -42, null], "600 K": [-440, -246, -83, null], "900 K": [-492, -296, -119, null]}, "seebeck_coefficient_by_axis_microvolt_per_K": {"best conducting": {"300 K": [-397, -206, -65, null], "600 K": [-487, -291, -118, null], "900 K": [-540, -344, -161, null]}, "second": {"300 K": [null, null, -65, null], "600 K": [null, -291, -119, null], "900 K": [-540, -343, -161, null]}, "third": {"300 K": [null, null, -65, null], "600 K": [-486, -291, -118, null], "900 K": [-540, -343, -160, null]}}, "conductivity_over_relaxation_time_1e18_per_ohm_m_s": {"300 K": [0.059, 0.59, 5.7, null], "600 K": [0.058, 0.58, 5.6, null], "900 K": [0.056, 0.56, 5.5, null]}, "conductivity_over_relaxation_time_by_axis_1e18_per_ohm_m_s": {"best conducting": {"300 K": [0.061, 0.61, 5.9, null], "600 K": [0.06, 0.6, 5.8, null], "900 K": [0.059, 0.59, 5.7, null]}, "second": {"300 K": [null, null, 5.6, null], "600 K": [null, 0.57, 5.5, null], "900 K": [0.056, 0.56, 5.4, null]}, "third": {"300 K": [null, null, 5.5, null], "600 K": [0.056, 0.56, 5.4, null], "900 K": [0.055, 0.55, 5.3, null]}}, "fermi_level_above_the_conduction_band_bottom_eV": {"300 K": [-0.05, 0.02, 0.16, null], "600 K": [-0.16, -0.04, 0.15, null], "900 K": [-0.29, -0.11, 0.12, null]}, "conductivity_mass_in_electron_masses": {"300 K": [0.48, 0.48, 0.5, null], "600 K": [0.49, 0.49, 0.5, null], "900 K": [0.5, 0.5, 0.51, null]}, "seebeck_mass_in_electron_masses": {"300 K": [0.47, 0.47, 0.48, null], "600 K": [0.47, 0.47, 0.48, null], "900 K": [0.48, 0.48, 0.48, null]}, "highest_power_factor_over_relaxation_time_1e10_W_per_m_K2_s": {"300 K": 2.9, "600 K": 7.9, "900 K": 15}, "doping_at_that_power_factor_per_cm3": {"300 K": 3e+19, "600 K": 8e+19, "900 K": 2e+20}, "seebeck_coefficient_at_that_power_factor_microvolt_per_K": {"300 K": -129, "600 K": -136, "900 K": -128}, "gap_of_these_bands_eV": 6.7}, "structure": {"cell": {"a": 8.588, "b": 9.606, "c": 9.078, "beta": 90.17}, "sites": [["Ba", "4e", 0.249, 0.0887, 0.1028], ["Al", "4e", 0.0724, 0.6932, 0.0638], ["Al", "4e", 0.4306, 0.0785, 0.7246], ["Si", "4e", 0.0628, 0.0834, 0.7321], ["Si", "4e", 0.4409, 0.6988, 0.0684], ["O", "4e", 0.0039, 0.5727, 0.1945], ["O", "4e", 0.0456, 0.6364, 0.6315], ["O", "4e", 0.0502, 0.1849, 0.5905], ["O", "4e", 0.2408, 0.0885, 0.794], ["O", "4e", 0.265, 0.6646, 0.0199], ["O", "4e", 0.4404, 0.1846, 0.57], ["O", "4e", 0.4558, 0.6407, 0.6278], ["O", "4e", 0.4993, 0.5903, 0.1962]], "relaxed_in": "r²SCAN", "starting_structure": "a measured one from the Crystallography Open Database"}, "ground_state": {"method": "r²SCAN", "program": "dft", "energy_above_hull_meV_per_atom": 0, "magnetic_order": "none"}, "notes_on_the_results": {"notes": ["The bands are r²SCAN's, corrected by a fit to HSE06's own levels at 35 k-points. Near the edges the fit misses a point that is left out of it by about 1 meV, on average.", "The bands have a gap of 6.70 eV, against a gap of 5.58 eV in r²SCAN with spin–orbit coupling.", "Within 0.3 eV of their bottom, the conduction bands have minima at Γ (one valley).", "The sums count the calculated bands' states within 1.2 eV of the band edges, with BoltzTraP2's limit on the Fermi function's argument (fd._FD_XMAX) set to 60. For the second set, our script finds the mean squared velocity at each energy in bins of 0.005 meV, on up to eight randomly shifted k-meshes.", "BoltzTraP2 interpolated the bands from 338 k-points that symmetry leaves distinct, and misses further points near the edges by about 1 meV. The crystal's lattice planes lie up to 9.6 Å apart, so each k-point near a band edge was put on a line of 12 across the zone, at right angles to those planes. As a check, the sums were repeated with lines of half as many, and with a Fourier series that is smoother from one line to the next, each time with other random shifts. That changes the given tables of Seebeck coefficients and conductivities by 5% or less, with a coefficient's size taken as at least 86 μV/K and at most 500. Any that it changes by over 5%, or doesn't give, is null, as is an axis's coefficient wherever its conductivity is. So is any mass or power factor that rests on one, or itself changes by over 10%, or whose best doping isn't settled.", "A Seebeck coefficient is also null where the Fermi level would lie over 0.5 eV beyond the gap, which wasn't calculated."]}, "run_times": {"this_property": ["r²SCAN+SOC single point with band energies, 5 runs (52 atoms, 16 k-points): from 44 s (bands at 5 k-points) to 5.1 min (bands at 39 k-points) on 16 vCPUs, summing to 13 min.", "Gaussian-process model of a hybrid's correction to the bands, 3 runs: 1 s each on 4 vCPUs (AMD EPYC), summing to 3 s.", "HSE06+SOC single point with band energies, 5 runs (52 atoms, 8 k-points, bands at 6 k-points, light settings): 17 to 23 min each on 8 vCPUs (Intel Xeon), summing to 1.7 h.", "r²SCAN+SOC single point with band energies, 5 runs (52 atoms, 16 k-points): from 2.3 min (bands at 46 k-points) to 3.2 min (bands at 47 k-points) on 16 vCPUs (Intel Xeon), summing to 14 min.", "BoltzTraP2, band interpolation and Boltzmann transport, 3 runs (52 atoms, 30 bands): from 24 s to 28 s (both of those: 338 irreducible k-points) on 4 vCPUs (AMD EPYC), summing to 79 s.", "BoltzTraP2, band interpolation and search for valleys (52 atoms, 30 bands, 112 irreducible k-points): 3 s on 4 vCPUs (AMD EPYC).", "Together these used 21 vCPU-hours."]}}